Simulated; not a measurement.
{"formula": "Y6Zn23C", "space_group": "Fm-3m", "property": "orbital make-up of the electronic states", "method": {"name": "r²SCAN, with Löwdin's projections of the states", "program": "our DFT code", "known_error": "In our tests on 61 crystals, our DFT code and VASP agreed within 0.05 eV on a centre and 1 point on a share nine times in ten, but another choice of orbitals often changes a share by 10 to 60% of itself, and typically moves a centre by 0.1 eV, or by 0.3 for an early metal's d and 0.7 for a metal's p."}, "notes": ["Our DFT code projects the states on free atoms' orbitals, made orthogonal by Löwdin's method, and our own script averages over energy, so counts and shares are approximate.", "A shell's centre is the mean energy of the middle 80% of its filled states, over all its element's atoms, and its marks are the means around their 10% and 90% points. Its count includes its share of the bonds, so a formally empty shell has one too.", "In our tests against measurement (in arXiv:1505.05245 and arXiv:2007.11150), r²SCAN put the d states of Zn and Cd 1.6 to 3.2 eV too high.", "Energies are from the Fermi level, and states are counted down to −17 eV. A shell may have gaps between its marks, so its centre is a mean and needn't be a level. Weight in a distant band can pull a mark far out, and the centre too.", "Densities of states are of both spins, and are converged to about 5%, except beside narrow peaks and in dips. Those at the Fermi level are averaged over about 0.1 eV, so beside a steep edge they take in its tail.", "The d shell of Y is wide enough to take in part of the neighbours' states, so its weight in the filled states and at the Fermi level can be too high."], "caution": "Some of these results are doubtful; see the notes after them.", "values": {"filled_shells": {"Y 4d": {"electrons_per_atom": 2.7, "centre_eV": null, "lower_mark_eV": null, "upper_mark_eV": -0.3}, "Zn 3d": {"electrons_per_atom": 10.0, "centre_eV": -7.61, "lower_mark_eV": -8.2, "upper_mark_eV": -7.1}, "C 2p": {"electrons_per_atom": 3.4, "centre_eV": -1.97, "lower_mark_eV": -2.9, "upper_mark_eV": -1.1}}, "states_at_the_fermi_level_per_eV_per_atom": 0.34, "mean_states_per_eV_per_atom_in_ranges_from_the_fermi_level": {"−1.5 to 0 eV": 0.4, "−0.3 to 0 eV": 0.38, "0 to 0.3 eV": 0.27, "0 to 1.5 eV": 0.27}, "shares_at_the_fermi_level_percent": {"Y 4d": 44, "Zn 3d": 2, "C 2p": 1, "the rest": 53}, "states_at_the_fermi_level_per_eV_per_atom_of_its_element": {"Y 4d": 0.74, "Zn 3d": 0.009, "C 2p": 0.1}}, "structure": {"cell": {"a": 12.544}, "sites": [["Y", "24e", 0.3027, 0, 0], ["Zn", "4a", 0, 0, 0], ["Zn", "24d", 0, 0.25, 0.25], ["Zn", "32f", 0.1229, 0.1229, 0.1229], ["Zn", "32f", 0.3266, 0.3266, 0.3266], ["C", "4b", 0.5, 0.5, 0.5]], "relaxed_in": "r²SCAN", "starting_structure": "a guess, made by putting other elements into another crystal's structure, and relaxing or resizing it with learned potentials"}, "ground_state": {"method": "r²SCAN", "program": "our DFT code", "energy_above_hull_meV_per_atom": 0, "magnetic_order": "none"}, "notes_on_the_results": {"notes": ["Part of Y 4d lies far down, among the s bands, which pull its lower mark down to −6.7 eV, and can pull its centre too, which comes out at −2.15 eV, so neither is given as a value.", "Within 1.5 eV of the Fermi level the density of states, per eV and atom and averaged over about 0.1 eV, is highest (0.55) at −0.75 eV. It stays above half of that from −2.73 to −0.58 eV, which reaches beyond those 1.5 eV. Within 1.5 eV of the Fermi level it is lowest (0.18) at +1.05 eV.", "The rest of the states lies in shells that aren't named, such as most elements' outer s, or in no orbital, as between the atoms. At the Fermi level it is so large that the named shells are a poor description. Most metals' empty p shells aren't projected on, so their neighbours' counts and shares take in part of that weight."]}, "run_times": {"this_property": ["Our DFT code, r²SCAN single point with density of states (30 atoms, 5×5×5 k-mesh, 9×9×9 k-mesh for the density of states): 40 s on 16 vCPUs (Intel Xeon)."]}}